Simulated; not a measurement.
{"formula": "Ca3Fe4P4", "space_group": "I-43m", "property": "electric field gradients and quadrupole couplings", "method": {"name": "r²SCAN", "program": "dft", "known_error": "In our tests on 74 crystals, none a known magnet or with a U, 83 quadrupole couplings lay typically 10% from the measured ones, but small ones can be far off, and in four salts with nearly degenerate d orbitals Fe's Mössbauer splittings were mostly 1.6 to 3 times too large."}, "notes": ["The gradients are for atoms at rest. Vzz is the tensor's principal value of largest size. A coupling is the size of eQVzz/h, for the isotope's tabulated quadrupole moment Q (Stone, IAEA, INDC(NDS)-0833, 2021).", "The gradients are those of the magnetic state, whose order, uneven filling of the orbitals or slight distortion can give a site a gradient or an asymmetry that the structure's symmetry forbids. Where it makes a site's atoms differ, the largest is given. An NQR line leaves out the hyperfine field of that order, which would split it.", "The remaining notes are on the crystal's structure and ground state.", "r²SCAN puts the magnetic metals Cr, Fe and Co too low in energy beside many of their compounds, so one that has been made can seem unstable, most of all where that element is among its competing phases.", "r²SCAN's large moments can open a gap in a chalcogenide or pnictide of Fe, Co or Ni that is really a metal, as FeSe is, though a real gap may also be over twice as wide.", "r²SCAN can choose the wrong magnetic order, or give one to a crystal that really has none."], "values": {"sites": {"Ca": {"Vzz_1e21_V_per_m2": -5.22, "asymmetry": 0.0, "Vzz_axis": "along ⟨100⟩", "isotope": "43Ca", "quadrupole_coupling_size_MHz": 5.15, "highest_NQR_line_MHz": 1.1}, "Fe": {"Vzz_1e21_V_per_m2": -1.84, "asymmetry": 0.0}, "P": {"Vzz_1e21_V_per_m2": -2.96, "asymmetry": 0.0}}}, "structure": {"cell": {"a": 7.148}, "sites": [["Ca", "6b", 0, 0.5, 0.5], ["Fe", "8c", 0.1328, 0.1328, 0.1328], ["P", "8c", 0.3132, 0.3132, 0.3132]], "relaxed_in": "r²SCAN", "starting_structure": "a calculated one from the Alexandria database"}, "ground_state": {"method": "r²SCAN", "program": "dft", "energy_above_hull_meV_per_atom": 56, "magnetic_order": "antiferromagnetic"}, "notes_on_the_results": {"notes": ["Among the atoms of Ca, Vzz lies along 3 different directions."]}, "run_times": {"this_property": ["r²SCAN single point with electric field gradients (22 atoms, 108 k-points, spin-polarised): 45 s on 4 vCPUs (AMD EPYC)."]}}